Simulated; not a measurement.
{"formula": "Sr3FeN3", "space_group": "P6_3/m", "property": "plasma frequency and Fermi velocity", "method": {"name": "r²SCAN", "program": "The DFT code and BoltzTraP2 26.3.1", "known_error": "In our tests on 28 metals, its plasma frequencies missed the measured ones by 13% in the median and were mostly too high, most of all in the magnets Fe and FeSn, at 1.7 and 2.6 times the measured."}, "notes": ["BoltzTraP2 interpolated the bands from 4850 irreducible k-points. The sums over the Fermi surface are at 300 K, without spin–orbit coupling. The plasma frequency is Drude's, unscreened. All electrons are taken to have one mean free path λ, which isn't calculated. Correlations that make electrons heavier are left out.", "These are the figures of the magnetic order that is given, and can change much with that order.", "The remaining notes are on the crystal's structure and ground state.", "r²SCAN can give a metal moments that are too large, or that the real one lacks, and can choose the wrong order."], "caution": "Some of these results are doubtful; see the notes after them.", "values": {"plasma_frequency_eV": 0.45, "rms_fermi_velocity_1e5_m_per_s": 2.55, "resistivity_times_mean_free_path_1e-16_ohm_m2": 800, "lowest_plasma_frequency_eV": 0.22, "highest_plasma_frequency_eV": 0.52, "resistivity_times_mean_free_path_along_best_axis_1e-16_ohm_m2": 627, "resistivity_times_mean_free_path_along_worst_axis_1e-16_ohm_m2": null}, "structure": {"cell": {"a": 7.612, "c": 5.284}, "sites": [["Sr", "6h", 0.3602, 0.0848, 0.25], ["Fe", "2c", "1/3", "2/3", 0.25], ["N", "6h", 0.1171, 0.6887, 0.25]], "relaxed_in": "r²SCAN", "starting_structure": "a calculated one from the Materials Project"}, "ground_state": {"method": "r²SCAN", "program": "dft", "energy_above_hull_meV_per_atom": 0, "magnetic_order": "antiferromagnetic"}, "notes_on_the_results": {"notes": ["The plasma frequency is 0.52 eV in the ab plane and 0.22 along c, with a root mean square of 0.45. On their own k-mesh, these sums have 0.022 states per eV and atom at the Fermi level.", "The resistivity times λ is 627 × 10⁻¹⁶ Ω m² in the ab plane and 1800 along c, with a harmonic mean of 800. A product of over 999 isn't given as a value, since it is only rough, and the k-mesh's noise can make it far too low.", "In this method it has few carriers, whose number rests on a slight overlap of the bands, so these figures are only rough.", "The remaining notes are on the crystal's structure and ground state.", "The ground state's bands, in r²SCAN, touch or overlap only slightly, and that functional can close a real gap."]}, "run_times": {"this_property": ["r²SCAN single point with band energies, 17 runs (14 atoms, 490 k-points, spin-polarised): from 32 s (bands at 40 k-points) to 2.1 min (bands at 808 k-points) on 16 vCPUs (AMD EPYC), summing to 23 min.", "BoltzTraP2, band interpolation and Boltzmann transport, 5 runs (14 atoms, 6 bands): from 3 s (40 irreducible k-points) to 20 s (1,764 irreducible k-points) on 4 vCPUs (AMD EPYC), summing to 35 s.", "BoltzTraP2, band interpolation and Boltzmann transport (14 atoms, 6 bands, 4,850 irreducible k-points): 91 s on 32 vCPUs (Intel Xeon).", "Together these used 6.9 vCPU-hours."]}}